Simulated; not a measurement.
{"material": "amorphous SiO₂/largely crystalline HfO₂ with an oxide layer of 50% Dy and 50% Ga", "family": "dipole layers between amorphous silica and largely crystalline hafnia", "design": {"dopant": "Ga", "codopant": "Dy", "share": 50}, "added_cations_1e14_per_cm2": {"Dy": 3.63, "Ga": 3.63}, "method": "Learned potentials made this structure. NEP89 quenched the two films, and PET-MAD relaxed them, and then, with every mass set to 25 u, melted the middle of the stack at 5000 K, held it at 3200 K for 4.5 ps, cooled it to 1400 K in 9 ps and then to 100 K, and relaxed it. r²SCAN in our DFT code at 500 eV (PAW, Γ point, dipole correction) then relaxed it for up to 12 steps, towards 0.12 eV/Å. Atoms tagged 0 stayed where the potentials put them, and those tagged 2 moved as one body. The undoped stacks' and crystalline oxides' values were calculated beforehand in our DFT code, with the same PAW files. A threshold shift is the vacuum step of a blank, which is the same stack with a layer of HfO₂, less this stack's. The learned potential is poor for open 4f shells, so it melted Y in place of Dy, and only the DFT relaxation tells the two apart. There Dy is trivalent, with its 4f electrons held in the core, so their levels are left out of the gap.", "check_against_measurements": "This method missed its check: for six elements, differences between mean shifts were 0.32 V off, where 0.25 was allowed and predicting no change gives 0.44. That supports a large change's direction, and not its size. The other quantities are unchecked. Measured with Dy alone, in other stacks: about −0.25 V from a 1 nm cap, of which an unknown share reached the interface (Van Elshocht et al., Journal of Vacuum Science and Technology B 27, 209, 2009). No measured shift was compared for Ga.", "limits": "There is no silicon channel, gate metal or fixed charge, and the layer was put at the interface by hand. The potentials have no explicit long-range electrostatics. PET-MAD's energies favour large dipoles more than r²SCAN's do, so it probably exaggerates differences between layers. The slab's free faces can set its gap. The melt's height is fixed by an assumed volume for each oxide, which the added thickness mostly repeats.", "note": "This is one small glass. Its step scatters from glass to glass by 0.6 to 1.2 V, depending on the layer, so only the mean of many is a prediction. A state's shares are as our DFT code divides it among the atoms, and another division would give other shares.", "caution": "Some of these results are doubtful; see the notes after them.", "zero_of_the_shifts": "The blank only adds HfO₂ to HfO₂, which should shift nothing, yet its vacuum step lies 0.26 ± 0.05 V from that of the stack with no layer, for an unknown cause. So the zero of these shifts is unsure by about that much, and those from the blank were mostly more negative than the measured ones. This layer's mean shift is negative from the blank and positive from the stack with no layer, so the calculation doesn't show which way it moves a threshold.", "threshold_shift_of_all_cells_V": {"mean": -0.204, "standard_error": 0.069, "cells": 127, "mean_from_the_stack_with_no_layer": 0.061}, "r2SCAN": {"vacuum_step_hafnia_less_silica_eV": -2.089, "slab_gap_eV": 3.928, "highest_filled_state_shares": {"O": 0.96, "Si": 0.03, "Hf": 0.0, "Dy": 0.01, "Ga": 0.0}, "lowest_empty_state_shares": {"O": 0.41, "Si": 0.0, "Hf": 0.57, "Dy": 0.0, "Ga": 0.02}, "threshold_shift_V": 0.481, "largest_force_left_eV_per_angstrom": 0.116, "dopants": {"Dy": {"effective_coordination_number": 4.98, "oxygen_bond_angstrom": 2.218, "share_of_its_oxygens_on_Si": 0.5, "share_of_its_oxygens_on_Hf": 0.61}, "Ga": {"effective_coordination_number": 4.06, "oxygen_bond_angstrom": 1.854, "share_of_its_oxygens_on_Si": 0.24, "share_of_its_oxygens_on_Hf": 0.71}}, "Si_O_Si_bridges": 41, "oxygens_on_one_Si": 14, "O_O_bonds": 0}, "structure_from_the_learned_potentials": {"cell_angstrom": [10.5, 10.5, 29.0], "elements": "O O O Si O Si O Si O O O Si Si O Si O Si O O Si O O O Si Si O O O Si Si O Si O Si O Si O Si O Si O O Si O Si O O O O Si O O O O O O O O O O Si O Si O Si O O O O O Si O Hf Hf O Hf O O O O O O Hf O Hf Hf O Hf O Hf O O O O O Hf Hf Hf O O Hf O Hf O O O O Hf Hf O O O Hf O O O Hf O O Hf O O O Hf O O O O O O Hf O Hf O O O Hf O O Hf O O Hf O Dy O O O O O O O Dy O Ga Ga O Dy Ga Dy O O O Ga", "tags": "11101001101000111110100100000011100101010110010010110101001111001000111022211212212212111122111211121212112121212212112221222121211121221212122111111111111111111111", "positions_angstrom": [[2.342, 5.782, 9.979], [3.641, 9.85, 12.181], [4.533, 0.499, 9.985], [3.048, 6.274, 8.604], [5.647, 6.174, 10.339], [3.704, 4.766, 6.138], [3.866, 1.414, 7.649], [4.606, 9.878, 15.965], [3.297, 4.003, 14.696], [5.513, 8.206, 5.524], [6.191, 2.982, 14.873], [8.765, 9.824, 6.456], [5.03, 0.634, 8.466], [2.208, 0.648, 5.7], [2.74, 8.7, 11.502], [8.688, 9.369, 11.602], [5.705, 7.362, 9.198], [3.688, 7.331, 11.778], [8.371, 1.657, 10.021], [8.962, 6.721, 6.648], [3.946, 4.663, 11.616], [8.94, 5.704, 7.927], [10.147, 10.12, 5.612], [2.412, 4.656, 11.14], [7.987, 1.631, 8.443], [7.657, 6.452, 5.677], [0.04, 3.918, 9.084], [5.44, 9.821, 7.574], [5.764, 9.775, 5.967], [8.961, 4.293, 8.724], [6.27, 10.38, 11.809], [7.086, 9.008, 11.528], [0.805, 1.118, 9.617], [3.611, 1.467, 6.048], [2.461, 5.691, 5.535], [4.779, 6.057, 11.71], [8.666, 0.412, 7.646], [0.099, 1.225, 14.748], [1.766, 6.825, 7.782], [1.069, 10.002, 9.318], [6.324, 6.992, 7.721], [8.184, 4.274, 10.137], [4.756, 0.427, 11.611], [6.371, 1.542, 8.516], [6.106, 6.777, 6.116], [0.344, 10.261, 14.089], [8.414, 3.063, 7.794], [5.112, 5.533, 5.712], [2.392, 9.326, 10.016], [1.471, 6.856, 6.173], [6.553, 8.516, 9.991], [10.398, 9.016, 9.866], [4.819, 0.511, 5.372], [1.489, 4.989, 12.462], [8.879, 8.308, 7.052], [4.55, 1.73, 12.509], [3.632, 4.993, 7.759], [3.628, 3.132, 5.726], [1.191, 8.48, 12.102], [10.081, 2.804, 11.4], [10.042, 8.468, 11.35], [6.752, 7.951, 12.674], [1.202, 9.896, 6.118], [1.726, 8.403, 5.639], [8.477, 2.93, 11.055], [1.096, 9.805, 7.723], [4.09, 7.516, 8.802], [7.354, 10.024, 5.64], [7.523, 3.012, 12.31], [2.047, 3.188, 10.581], [0.589, 2.684, 10.103], [10.402, 6.494, 5.906], [4.16, 9.465, 23.194], [9.417, 9.46, 23.206], [5.307, 0.712, 23.628], [3.064, 9.318, 19.312], [6.949, 4.067, 20.003], [0.381, 2.46, 21.81], [10.355, 7.964, 15.619], [5.632, 5.964, 21.809], [5.303, 4.215, 23.624], [1.663, 4.27, 19.981], [4.156, 5.962, 23.194], [8.163, 2.461, 21.623], [5.635, 0.889, 18.185], [1.498, 0.712, 22.092], [6.963, 2.58, 17.778], [0.388, 4.383, 18.31], [4.17, 4.392, 19.677], [8.112, 5.828, 19.498], [0.384, 9.462, 21.811], [8.158, 5.964, 21.623], [5.584, 8.728, 15.491], [9.333, 3.29, 17.484], [6.531, 5.676, 18.213], [1.493, 7.711, 22.088], [3.008, 2.524, 19.456], [0.518, 0.494, 18.264], [7.401, 7.722, 19.852], [2.867, 0.717, 23.567], [1.421, 9.306, 15.516], [0.06, 7.707, 23.622], [2.987, 6.047, 19.54], [5.303, 7.713, 23.625], [9.424, 0.904, 19.421], [6.943, 0.902, 19.914], [8.121, 0.713, 23.585], [5.85, 7.661, 17.547], [4.158, 2.462, 23.196], [4.449, 2.672, 17.982], [2.906, 5.959, 21.605], [1.791, 9.474, 17.696], [1.494, 4.21, 22.089], [2.912, 9.473, 21.606], [0.784, 5.119, 15.131], [5.638, 9.465, 21.815], [8.336, 2.595, 19.396], [9.5, 4.226, 19.827], [2.863, 4.214, 23.562], [9.415, 2.458, 23.206], [0.378, 5.959, 21.806], [2.031, 5.596, 17.806], [8.118, 7.713, 23.58], [6.748, 4.213, 22.105], [0.06, 4.209, 23.624], [5.374, 0.805, 16.13], [2.91, 2.46, 21.605], [9.651, 9.175, 18.255], [2.864, 7.714, 23.557], [1.718, 0.545, 19.911], [8.144, 9.653, 19.482], [2.273, 7.654, 14.762], [9.412, 5.958, 23.205], [1.396, 2.482, 18.194], [8.117, 4.212, 23.579], [8.167, 9.47, 21.624], [7.998, 3.212, 15.852], [0.064, 0.71, 23.626], [1.857, 7.742, 19.988], [6.752, 0.714, 22.109], [4.327, 7.517, 19.113], [5.637, 2.463, 21.816], [6.748, 7.714, 22.106], [9.656, 6.18, 18.202], [4.182, 2.036, 14.549], [0.441, 0.727, 16.294], [7.874, 4.91, 14.763], [1.3, 2.149, 14.172], [9.694, 7.034, 11.946], [3.252, 10.312, 15.199], [4.981, 6.422, 16.258], [9.171, 2.0, 14.841], [2.95, 5.848, 15.807], [4.358, 9.46, 17.554], [1.566, 3.911, 14.018], [6.67, 4.088, 13.451], [4.14, 0.66, 19.511], [6.672, 7.033, 14.568], [5.626, 4.07, 18.568], [0.454, 6.759, 13.682], [7.652, 7.472, 16.601], [5.674, 5.626, 13.052], [6.785, 9.645, 18.065], [9.388, 7.697, 17.107]]}, "structure_after_r2SCAN": {"cell_angstrom": [10.5, 10.5, 29.0], "elements": "O O O Si O Si O Si O O O Si Si O Si O Si O O Si O O O Si Si O O O Si Si O Si O Si O Si O Si O Si O O Si O Si O O O O Si O O O O O O O O O O Si O Si O Si O O O O O Si O Hf Hf O Hf O O O O O O Hf O Hf Hf O Hf O Hf O O O O O Hf Hf Hf O O Hf O Hf O O O O Hf Hf O O O Hf O O O Hf O O Hf O O O Hf O O O O O O Hf O Hf O O O Hf O O Hf O O Hf O Dy O O O O O O O Dy O Ga Ga O Dy Ga Dy O O O Ga", "tags": "11101001101000111110100100000011100101010110010010110101001111001000111022211212212212111122111211121212112121212212112221222121211121221212122111111111111111111111", "positions_angstrom": [[2.323, 5.803, 9.976], [3.606, 9.901, 12.153], [4.481, 0.49, 9.955], [3.048, 6.274, 8.604], [5.693, 6.241, 10.318], [3.704, 4.766, 6.138], [3.866, 1.414, 7.649], [4.804, 10.079, 15.648], [3.358, 4.201, 14.584], [5.513, 8.206, 5.524], [6.252, 3.275, 14.728], [8.765, 9.824, 6.456], [5.03, 0.634, 8.466], [2.208, 0.648, 5.7], [2.72, 8.745, 11.46], [8.654, 9.467, 11.557], [5.706, 7.414, 9.163], [3.681, 7.396, 11.713], [8.387, 1.646, 10.014], [8.962, 6.721, 6.648], [3.964, 4.752, 11.593], [8.94, 5.704, 7.927], [10.147, 10.12, 5.612], [2.418, 4.709, 11.158], [7.987, 1.631, 8.443], [7.657, 6.452, 5.677], [0.04, 3.918, 9.084], [5.44, 9.821, 7.574], [5.764, 9.775, 5.967], [8.961, 4.293, 8.724], [6.245, 10.474, 11.75], [7.056, 9.118, 11.403], [0.821, 1.153, 9.617], [3.611, 1.467, 6.048], [2.461, 5.691, 5.535], [4.789, 6.16, 11.66], [8.666, 0.412, 7.646], [0.175, 1.374, 14.368], [1.766, 6.825, 7.782], [1.056, 10.04, 9.303], [6.324, 6.992, 7.721], [8.192, 4.279, 10.138], [4.714, 0.479, 11.566], [6.371, 1.542, 8.516], [6.106, 6.777, 6.116], [0.499, 10.453, 13.671], [8.414, 3.063, 7.794], [5.112, 5.533, 5.712], [2.375, 9.351, 9.982], [1.471, 6.856, 6.173], [6.535, 8.627, 9.879], [10.371, 9.072, 9.852], [4.819, 0.511, 5.372], [1.509, 5.095, 12.488], [8.879, 8.308, 7.052], [4.517, 1.824, 12.393], [3.632, 4.993, 7.759], [3.628, 3.132, 5.726], [1.167, 8.471, 12.039], [10.074, 2.814, 11.407], [10.004, 8.549, 11.336], [6.661, 8.006, 12.459], [1.202, 9.896, 6.118], [1.726, 8.403, 5.639], [8.478, 2.92, 11.031], [1.096, 9.805, 7.723], [4.09, 7.516, 8.802], [7.354, 10.024, 5.64], [7.463, 3.003, 12.239], [2.037, 3.236, 10.637], [0.599, 2.712, 10.114], [10.402, 6.494, 5.906], [4.359, 9.755, 22.784], [9.616, 9.75, 22.796], [5.506, 1.002, 23.218], [3.246, 9.599, 18.933], [7.166, 4.335, 19.611], [0.58, 2.75, 21.399], [10.477, 8.242, 15.278], [5.831, 6.254, 21.399], [5.502, 4.504, 23.213], [1.858, 4.548, 19.524], [4.355, 6.251, 22.783], [8.362, 2.75, 21.213], [5.833, 1.171, 17.832], [1.697, 1.002, 21.681], [7.159, 2.833, 17.415], [0.616, 4.681, 17.706], [4.389, 4.674, 19.279], [8.356, 6.091, 19.098], [0.582, 9.751, 21.401], [8.357, 6.253, 21.212], [5.767, 8.92, 15.188], [9.525, 3.495, 17.054], [6.767, 5.937, 17.866], [1.692, 8.0, 21.677], [3.182, 2.827, 19.03], [0.711, 0.772, 17.869], [7.577, 8.004, 19.411], [3.066, 1.006, 23.156], [1.58, 9.531, 15.126], [0.259, 7.996, 23.211], [3.198, 6.326, 19.147], [5.501, 8.002, 23.214], [9.622, 1.182, 19.026], [7.138, 1.177, 19.536], [8.32, 1.002, 23.174], [6.092, 7.963, 17.299], [4.356, 2.751, 22.786], [4.642, 2.953, 17.572], [3.105, 6.248, 21.194], [1.988, 9.764, 17.307], [1.693, 4.5, 21.679], [3.111, 9.762, 21.196], [0.785, 5.174, 15.296], [5.837, 9.754, 21.404], [8.571, 2.885, 18.993], [9.728, 4.499, 19.33], [3.062, 4.503, 23.152], [9.614, 2.747, 22.796], [0.577, 6.249, 21.396], [2.309, 5.919, 17.401], [8.316, 8.002, 23.169], [6.947, 4.502, 21.695], [0.259, 4.498, 23.213], [5.582, 0.997, 15.791], [3.109, 2.749, 21.195], [9.879, 9.44, 17.943], [3.063, 8.004, 23.146], [1.907, 0.856, 19.52], [8.348, 9.95, 19.097], [2.367, 7.809, 14.471], [9.611, 6.248, 22.795], [1.626, 2.737, 17.702], [8.316, 4.501, 23.169], [8.366, 9.759, 21.213], [8.17, 3.395, 15.497], [0.263, 0.999, 23.216], [2.045, 8.024, 19.587], [6.951, 1.003, 21.698], [4.547, 7.805, 18.825], [5.836, 2.752, 21.405], [6.946, 8.003, 21.696], [9.907, 6.47, 17.82], [4.274, 2.259, 14.407], [0.446, 0.848, 15.913], [8.09, 5.094, 14.413], [1.437, 2.302, 13.963], [9.605, 7.14, 11.984], [3.424, 10.518, 14.935], [5.243, 6.656, 16.018], [9.252, 2.145, 14.429], [3.282, 6.13, 15.472], [4.565, 9.694, 17.242], [1.593, 4.06, 14.082], [6.724, 4.271, 13.244], [4.324, 0.96, 19.125], [6.873, 7.175, 14.359], [5.835, 4.347, 18.163], [0.451, 6.803, 13.616], [7.868, 7.74, 16.321], [5.652, 5.756, 13.024], [7.01, 9.949, 17.67], [9.594, 7.998, 16.802]]}, "notes_on_the_results": {"known_limit": "Where our DFT code holds a lanthanide's 4f shell in the core, it uses pslibrary's PAW files with an added f projector. That projector was set by agreement with VASP, so a repeat in VASP isn't wholly independent. "}, "run_times": ["melt and quench of 2 cells with the learned potential PET-MAD, 64 runs (164 atoms): 2,379 to 7,115 s each on 4 vCPUs (AMD EPYC, Intel Xeon).", "r²SCAN relaxation in our DFT code, 128 runs (164 atoms): 133 to 1,207 s each on 16 vCPUs (AMD EPYC, Intel Xeon).", "HSE06 single point in our DFT code, 4 runs (164 atoms): 446 to 975 s each on 16 vCPUs (AMD EPYC, Intel Xeon)."]}